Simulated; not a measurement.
{"formula": "Li2MgSi", "space_group": "P-43m", "property": "second-order optical susceptibility", "method": {"name": "r²SCAN perturbation theory to third order, for the electrons at low frequency with the ions held", "program": "The DFT code, with our own scripts for the figures over directions", "known_error": "The error of these figures isn't known, since our tests against measurement counted no such run."}, "notes": ["The response has local fields but no excitons, and keeps r²SCAN's own gap, which is about 0.4 eV on its k-mesh, though a mesh can miss the band edges.", "A direction in square brackets is a lattice vector's.", "The remaining notes are on the crystal's structure and ground state.", "A real form can lie above another if it is made at high pressure or temperature. DFT can also misrank two forms, as r²SCAN puts rutile above anatase, and hcp Co above bcc."], "caution": "Some of these results are doubtful; see the notes after them.", "values": {"powder_d_pm_per_V": null, "largest_d_with_pump_and_harmonic_polarised_alike_pm_per_V": null}, "structure": {"cell": {"a": 6.348}, "sites": [["Li", "1a", 0, 0, 0], ["Li", "3d", 0.5, 0, 0], ["Li", "4e", 0.227, 0.227, 0.227], ["Mg", "1b", 0.5, 0.5, 0.5], ["Mg", "3c", 0, 0.5, 0.5], ["Si", "4e", 0.7526, 0.7526, 0.7526]], "relaxed_in": "r²SCAN", "starting_structure": "a calculated one from the Materials Project"}, "ground_state": {"method": "r²SCAN", "program": "dft", "energy_above_hull_meV_per_atom": 7, "magnetic_order": "none"}, "notes_on_the_results": {"notes": ["This run failed a check, so its figures are only in these notes, as calculated, and aren't given as values. In r²SCAN the least direct gap is only 0.46 eV, under our limit of 0.7 eV, below which a response of third order depends strongly on the gap, and may not be converged.", "d = χ⁽²⁾/2 in pm/V, with x, y and z along a, b and c: d₁₄ = +4.82, and symmetry gives the rest.", "Kurtz and Perry's root mean square over orientations, as for a powder, is 4.07 pm/V. With the pump and its harmonic polarised alike, d reaches 5.56 pm/V, along [111].", "The electrons' refractive index at low frequency is 3.820. Miller's ratio, the powder's d over the cube of the mean susceptibility of 13.6, is 0.002 pm/V. The run bounds its own numerical error at 0.01 pm/V in an entry of d.", "The remaining notes are on the crystal's structure and ground state.", "The crystal lies 7 meV per atom above another structure of this formula, one from our own calculations in space group P6_3mc.", "In r²SCAN, a gap as narrow as this crystal's is often half the real one, or less."]}, "run_times": {"this_property": ["r²SCAN DFPT Raman tensors and χ⁽²⁾ with their ground state (16 atoms, 4×4×4 k-mesh, 14×14×14 k-mesh for the density and further k-points of its own for the field's response): 7.6 min on 16 vCPUs (AMD EPYC)."]}}